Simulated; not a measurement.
{"formula": "Nb2VMo3", "space_group": "P4/mmm", "property": "electric field gradients and quadrupole couplings", "method": {"name": "r²SCAN", "program": "dft", "known_error": "In our tests on 74 crystals, 83 quadrupole couplings of various elements lay typically 10% from the measured ones, and within 25% four times in five, though small ones can be far off."}, "caution": "Some of these results are doubtful; see the notes after them.", "values": {"sites": null}, "structure": {"cell": {"a": 3.169, "c": 9.503}, "sites": [["Nb", "2g", 0, 0, 0.3294], ["V", "1a", 0, 0, 0], ["Mo", "1d", 0.5, 0.5, 0.5], ["Mo", "2h", 0.5, 0.5, 0.1578]], "relaxed_in": "r²SCAN", "starting_structure": "a calculated one from the Alexandria database"}, "ground_state": {"method": "r²SCAN", "program": "dft", "energy_above_hull_meV_per_atom": 29, "magnetic_order": "none"}, "notes_on_the_results": {"notes": ["The gradients are for atoms at rest. Vzz is the tensor's principal value of largest size, in 10²¹ V/m², and η its asymmetry. C_Q is the size of eQVzz/h, for ⁹³Nb, which has spin 9/2 and Q = −320 mb (Stone, IAEA, INDC(NDS)-0833, 2021). A site's number counts its element's sites in the structure's order. None is given as a value, since a gradient at Nb didn't settle.", "The gradient at Nb didn't settle, since its Vzz of about +0.14 changes by 0.10 on a coarser mesh of k-points.", "Vzz at other sites: V −0.81, Mo1 +1.70, Mo2 −0.23. Vzz at Mo2 is unsure, since it changes much with the k-points.", "At another element's site that isn't called unsure, a coarser mesh of k-points may change the gradient by up to a quarter, or by 0.04 × 10²¹ V/m² where it is small."]}, "run_times": {"this_property": ["r²SCAN single point with electric field gradients (6 atoms, 3,888 k-points): 11 s on 16 vCPUs (AMD EPYC).", "r²SCAN single point with electric field gradients (6 atoms, 1,960 k-points): 19 s on 4 vCPUs (AMD EPYC).", "Together these used 4.2 vCPU-minutes."]}}